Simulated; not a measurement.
{"formula": "NaNdTiO4", "space_group": "P4/nmm", "property": "electronic permittivity and Born charges", "method": {"name": "HSE06 perturbation theory, with the ions held, on the structure from r²SCAN", "program": "our DFT code", "known_error": "In our tests of HSE06 on 19 crystals without moments, the electronic permittivity was typically 2% from the measured one, and at worst 35% too low, but no tested crystal had 4f in the core."}, "notes": ["The indices and the reflectance, at normal incidence, hold well below the gap and above the vibrations, and the polarisability is by Clausius and Mossotti's relation. A single permittivity is a mean over directions, and the single index and the reflectance follow from the mean electronic permittivity. The principal indices are listed lowest first, and the birefringence is their spread.", "Tensors have x along a and y in the plane of a and b, and a Born tensor is that of the atom at its site's listed position, with a row for each direction of the field. An element's sites are numbered in the structure's order.", "The structure's stability wasn't tested in HSE06.", "The remaining notes are on the crystal's structure and ground state.", "Nd is calculated as trivalent, with its 4f electrons held in the core, so their moment and levels are left out. Its PAW file is pslibrary's, regenerated with an added f projector that was set by agreement with VASP.", "The gap in r²SCAN is usually too narrow, but the 4f levels that are left out, above all Pr's and Tb's, can really lie inside a wide gap, and make the real one narrower still."], "structure": {"origin_choice": 2, "cell": {"a": 3.722, "c": 13.024}, "sites": [["Na", "2c", 0.25, 0.25, 0.0825], ["Nd", "2c", 0.25, 0.25, 0.3912], ["Ti", "2c", 0.25, 0.25, 0.773], ["O", "2c", 0.25, 0.25, 0.5704], ["O", "2c", 0.25, 0.25, 0.9071], ["O", "4f", 0.75, 0.25, 0.2645]], "relaxed_in": "r²SCAN", "starting_structure": "a calculated one from the Materials Project"}, "values": {"electronic_permittivity": 3.91, "refractive_index": 1.98, "principal_refractive_indices": [1.934, 2.0, 2.0], "birefringence": 0.066, "reflectance_below_the_gap": 0.108, "electronic_polarisability_Å3_per_formula_unit": 10.6, "electronic_permittivity_tensor": [[4.0, 0, 0], [0, 4.0, 0], [0, 0, 3.74]], "born_charges_e": [{"site": "Na", "mean": 1.23, "tensor": [[1.09, 0, 0], [0, 1.09, 0], [0, 0, 1.52]]}, {"site": "Nd", "mean": 3.6, "tensor": [[3.66, 0, 0], [0, 3.66, 0], [0, 0, 3.46]]}, {"site": "Ti", "mean": 4.87, "tensor": [[5.33, 0, 0], [0, 5.33, 0], [0, 0, 3.97]]}, {"site": "O1", "mean": -2.43, "tensor": [[-2.43, 0, 0], [0, -2.43, 0], [0, 0, -2.41]]}, {"site": "O2", "mean": -1.99, "tensor": [[-1.2, 0, 0], [0, -1.2, 0], [0, 0, -3.55]]}, {"site": "O3", "mean": -2.65, "tensor": [[-2.0, 0, 0], [0, -4.44, 0], [0, 0, -1.5]]}]}, "ground_state": {"method": "r²SCAN", "program": "our DFT code", "energy_above_hull_meV_per_atom": 0, "magnetic_order_without_4f_moments": "none"}, "notes_on_the_results": {"notes": ["The field's first k-mesh was too coarse, so HSE06's response is from a finer one."]}, "run_times": {"this_property": ["Our DFT code, HSE06 single point (14 atoms, 16 k-points): 19 s on 16 vCPUs (AMD EPYC).", "Our DFT code, HSE06 DFPT permittivity and Born charges with their ground state, 2 runs (14 atoms): 2.1 min (16 k-points) and 4.7 min (50 k-points) on 16 vCPUs (AMD EPYC).", "Together these used 1.9 vCPU-hours."]}}